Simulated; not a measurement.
{"formula": "CoInTiSe3", "space_group": "P2_1/m", "property": "orbital make-up of the electronic states", "method": {"name": "r²SCAN, with Löwdin's projections of the states", "program": "our DFT code", "known_error": "In our tests on 61 crystals, our DFT code and VASP agreed within 0.05 eV on a centre and 1 point on a share nine times in ten, but another choice of orbitals often changes a share by 10 to 60% of itself, and typically moves a centre by 0.1 eV, or by 0.3 for an early metal's d and 0.7 for a metal's p."}, "notes": ["Our DFT code projects the states on free atoms' orbitals, made orthogonal by Löwdin's method, and our own script averages over energy, so counts and shares are approximate.", "A shell's centre is the mean energy of the middle 80% of its filled states, over all its element's atoms, and its marks are the means around their 10% and 90% points. Its count includes its share of the bonds, so a formally empty shell has one too.", "Energies are from the valence-band top, and states are counted down to −12 eV, or −17 for In 5s, In 5p, Ti 3d and Se 4p. A shell may have gaps between its marks, so its centre is a mean and needn't be a level. Weight in a distant band can pull a mark far out, and the centre too.", "The shares of the highest filled and the lowest empty state are means over any states that are degenerate with them. Those within 0.3 eV can differ, since a flatter band nearby can outweigh that state.", "The rest of the states lies in shells that aren't named, such as most elements' outer s, or in no orbital, as between the atoms. Most metals' empty p shells aren't projected on, so their neighbours' counts and shares take in part of that weight.", "These states are calculated without spin–orbit coupling, which would split In 5p and Se 4p.", "The remaining notes are on the crystal's structure and ground state.", "r²SCAN's large moments can open a gap in a chalcogenide or pnictide of Fe, Co or Ni that is really a metal, as FeSe is, though a real gap may also be over twice as wide.", "r²SCAN can choose the wrong magnetic order, or give one to a crystal that really has none.", "r²SCAN puts the magnetic metals Cr, Fe and Co too low in energy beside many of their compounds, so this crystal's energy above the hull may be too high."], "caution": "The crystal's structure or ground state is in some doubt; see the notes after the results.", "structure": {"cell": {"a": 8.053, "b": 3.647, "c": 10.291, "beta": 114.52}, "sites": [["Co", "2e", 0.0723, 0.25, 0.112], ["In", "2e", 0.3124, 0.25, 0.7784], ["Ti", "2e", 0.7116, 0.25, 0.6719], ["Se", "2e", 0.0756, 0.25, 0.3424], ["Se", "2e", 0.5496, 0.25, 0.3849], ["Se", "2e", 0.7579, 0.25, 0.9284]], "relaxed_in": "r²SCAN", "starting_structure": "a calculated one from the Alexandria database"}, "values": {"filled_shells": {"Co 3d": {"electrons_per_atom": 7.7, "centre_eV": -2.37, "lower_mark_eV": -4.5, "upper_mark_eV": -0.7}, "In 5s": {"electrons_per_atom": 1.8, "centre_eV": -3.5, "lower_mark_eV": -6.1, "upper_mark_eV": -1.0}, "In 5p": {"electrons_per_atom": 1.1, "centre_eV": null, "lower_mark_eV": null, "upper_mark_eV": -1.1}, "Ti 3d": {"electrons_per_atom": 2.8, "centre_eV": -2.5, "lower_mark_eV": -6.7, "upper_mark_eV": -0.6}, "Se 4p": {"electrons_per_atom": 4.6, "centre_eV": -3.38, "lower_mark_eV": -5.5, "upper_mark_eV": -1.2}}, "shares_within_0.3_eV_of_the_valence_band_top_percent": {"Co 3d": 35, "Se 4p": 33, "Ti 3d": 21, "In 5s": 5, "In 5p": 4, "the rest": 4}, "shares_within_0.3_eV_of_the_conduction_band_bottom_percent": {"Ti 3d": 51, "Co 3d": 29, "Se 4p": 9, "In 5p": 6, "In 5s": 1, "the rest": 5}, "shares_of_the_highest_filled_state_percent": {"Co 3d": 40, "Se 4p": 28, "Ti 3d": 26, "In 5s": 1, "In 5p": 1, "the rest": 4}, "shares_of_the_lowest_empty_state_percent": {"Ti 3d": 77, "Se 4p": 7, "Co 3d": 6, "In 5p": 4, "the rest": 5}}, "ground_state": {"method": "r²SCAN", "program": "our DFT code", "energy_above_hull_meV_per_atom": 94, "magnetic_order": "antiferromagnetic"}, "notes_on_the_results": {"notes": ["Part of In 5p lies far down, among the s bands, which pull its lower mark down to −13.5 eV, and can pull its centre too, which comes out at −4.94 eV, so neither is given as a value.", "The remaining notes are on the crystal's structure and ground state.", "The crystal's relaxation moved far from the starting structure.", "In its magnetic order, a distortion shifts atoms by up to 0.02 Å, which is averaged out in the structure that is given."]}, "run_times": {"this_property": ["Our DFT code, r²SCAN single point with density of states (48 atoms, 36 k-points, 200-point k-mesh for the density of states, spin-polarised): 17 min on 16 vCPUs (AMD EPYC)."]}}